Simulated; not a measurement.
{"formula": "Nb3O7F", "space_group": "Cmmm", "property": "Bader charges", "method": {"name": "r²SCAN, with Bader's analysis of the density", "program": "our DFT code", "known_error": "In our tests on over 100 crystals, our DFT code's and VASP's mean charges of an element differed by 0.01 e in the median, and by about 0.3 e at most, in perchlorates, where our DFT code's match a calculation with all the electrons."}, "notes": ["Sites are numbered by element in the order of the structure's list, and are given only where an element's atoms differ by 0.05 e or more.", "A Bader charge is not an oxidation state: in a salt it's usually smaller, and in an alloy it also counts how the atoms share the space.", "Our own script averages the atoms' charges, and gives any maximum of the density on a bond between two like atoms of a non-metal or metalloid to those atoms.", "The remaining notes are on the crystal's structure and ground state.", "The gap in r²SCAN is typically 20 to 30% too narrow, by our tests."], "caution": "The crystal's structure or ground state is in some doubt; see the notes after the results.", "structure": {"cell": {"a": 6.457, "b": 10.72, "c": 3.84}, "sites": [["Nb", "2a", 0, 0, 0], ["Nb", "4i", 0, 0.3017, 0], ["O", "2d", 0, 0, 0.5], ["O", "4j", 0, 0.315, 0.5], ["O", "8p", 0.1911, 0.1462, 0], ["F", "2b", 0.5, 0, 0]], "relaxed_in": "r²SCAN", "starting_structure": "a calculated one from the Materials Project"}, "values": {"mean_charges_e": {"Nb": 2.95, "O": -1.16, "F": -0.74}, "charges_of_unlike_sites_e": {"O1": -1.14, "O2": -1.11, "O3": -1.19}, "mean_basin_volumes_Å3": {"Nb": 8.8, "O": 13.4, "F": 13.0}}, "ground_state": {"method": "r²SCAN", "program": "our DFT code", "energy_above_hull_meV_per_atom": 16, "magnetic_order": "none"}, "notes_on_the_results": {"notes": ["The remaining notes are on the crystal's structure and ground state.", "Another structure of this formula, one built by analogy with a form of Np₃O₇F, in space group Cm, lies 15 meV per atom below the crystal."]}, "run_times": {"this_property": ["Our DFT code, r²SCAN single point with Bader charges (11 atoms, 288 k-points): 19 s on 4 vCPUs (AMD EPYC)."]}}